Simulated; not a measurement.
{"formula": "LaAlF6", "space_group": "R-3m", "property": "orbital make-up of the electronic states", "method": {"name": "r²SCAN, with Löwdin's projections of the states", "program": "our DFT code", "known_error": "In our tests on 61 crystals, our DFT code and VASP agreed within 0.05 eV on a centre and 1 point on a share nine times in ten, but another choice of orbitals often changes a share by 10 to 60% of itself, and typically moves a centre by 0.1 eV, or by 0.3 for an early metal's d and 0.7 for a metal's p."}, "notes": ["Our DFT code projects the states on free atoms' orbitals, made orthogonal by Löwdin's method, and our own script averages over energy, so counts and shares are approximate.", "A shell's centre is the mean energy of the middle 80% of its filled states, over all its element's atoms, and its marks are the means around their 10% and 90% points. Its count includes its share of the bonds, so a formally empty shell has one too.", "What a shell has below the lowest energy that is counted, as in the 2s bands of N, O and F, is left out, so its count can be short.", "Energies are from the valence-band top, and states are counted down to −12 eV. A shell may have gaps between its marks, so its centre is a mean and needn't be a level. Weight in a distant band can pull a mark far out, and the centre too.", "The shares of the highest filled and the lowest empty state are means over any states that are degenerate with them. Those within 0.3 eV can differ, since a flatter band nearby can outweigh that state.", "Most metals' empty p shells aren't projected on, so their neighbours' counts and shares take in part of that weight.", "The d shell of La is wide enough to take in part of the neighbours' states, so its weight in the filled states can be too high.", "The f shell of La is empty in the free atom, so its count is mixed in from other states, and its weight in the filled states depends much on the projection.", "r²SCAN puts the empty f levels of La too low, so their share of the lowest empty states can be too high.", "The remaining notes are on the crystal's structure and ground state.", "The gap of a halide in r²SCAN is typically 25 to 35% too narrow, by our tests."], "values": {"filled_shells": {"La 5d": {"electrons_per_atom": 0.8, "centre_eV": -2.97, "lower_mark_eV": -4.4, "upper_mark_eV": -1.6}, "La 4f": {"electrons_per_atom": 0.2, "centre_eV": -2.22, "lower_mark_eV": -4.0, "upper_mark_eV": -1.0}, "Al 3p": {"electrons_per_atom": 0.5, "centre_eV": -3.5, "lower_mark_eV": -4.2, "upper_mark_eV": -2.2}, "F 2p": {"electrons_per_atom": 5.6, "centre_eV": -2.18, "lower_mark_eV": -4.0, "upper_mark_eV": -0.8}}, "shares_within_0.3_eV_of_the_valence_band_top_percent": {"F 2p": 100}, "shares_within_0.3_eV_of_the_conduction_band_bottom_percent": {"La 4f": 99, "F 2p": 1}, "shares_of_the_highest_filled_state_percent": {"F 2p": 100}, "shares_of_the_lowest_empty_state_percent": {"La 4f": 100}}, "structure": {"cell": {"a": 6.92, "c": 6.666}, "sites": [["La", "3a", 0, 0, 0], ["Al", "3b", 0, 0, 0.5], ["F", "18h", 0.1183, 0.8817, 0.6652]], "relaxed_in": "r²SCAN", "starting_structure": "a calculated one from the Alexandria database"}, "ground_state": {"method": "r²SCAN", "program": "our DFT code", "energy_above_hull_meV_per_atom": 42, "magnetic_order": "none"}, "run_times": {"this_property": ["Our DFT code, r²SCAN single point with density of states (8 atoms, 6×6×6 k-mesh, 13×13×13 k-mesh for the density of states): 8 s on 16 vCPUs (Intel Xeon)."]}}